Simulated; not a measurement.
{"formula": "FeCo3", "space_group": "Fm-3m", "property": "dilute substitutional solute", "of": {"solute": "Sn"}, "method": {"name": "r²SCAN supercell, relaxed in a fixed cell and corrected for its strain", "program": "dft", "known_error": "In pure non-magnetic metals, plain r²SCAN missed 22 measured heats of solution by 0.13 eV on average and up to 0.5, 32 changes of volume by 0.6 Å³ and up to 3.8, with transition metals' the worst, and 18 bindings with a vacancy by 0.07 eV and up to 0.2, and all three heats at saturation were 0.3 to 0.7 eV too high; no compound was checked; no magnet was checked in this functional."}, "notes": ["One atom of Sn took the place of one of Co or Fe in a ferromagnetic supercell of 64 atoms that repeats every 9.8 Å, and the atoms were relaxed in the fixed cell. Each of three unlike sites was calculated.", "No site between the atoms was calculated. Each relaxation kept its starting symmetry, so a lower form with less would have been missed. Zero-point motion and the entropy of vibrations are left out.", "An element's sites are numbered in the order in which the structure lists them.", "The remaining notes are on the crystal's structure and ground state.", "r²SCAN puts the magnetic metals Cr, Fe and Co too low in energy beside many of their compounds, so one that has been made can seem unstable, most of all where that element is among its competing phases.", "r²SCAN can give a metal moments that are too large, or that the real one lacks, and can choose the wrong order."], "caution": "Some of these results are doubtful; see the notes after them.", "structure": {"cell": {"a": 5.634}, "sites": [["Fe", "4a", 0, 0, 0], ["Co", "4b", 0.5, 0.5, 0.5], ["Co", "8c", 0.25, 0.25, 0.25]], "relaxed_in": "r²SCAN", "starting_structure": "an ordered model of a disordered alloy, made by putting other elements into a structure from the Materials Project or the Crystallography Open Database and relaxing it with the learned potential PET-OMat"}, "values": {"replaces": "Co", "site": ["Co", "4b", 0.5, 0.5, 0.5], "heat_of_solution_from_its_element_eV": 0.68, "chemical_potential_of_the_replaced_atom_for_that_heat_from_its_element_eV": 0.0, "heat_of_solution_at_saturation_eV": 0.68, "change_of_volume_Å3_per_solute_atom": 8.9}, "ground_state": {"method": "r²SCAN", "program": "dft", "energy_above_hull_meV_per_atom": 29, "magnetic_order": "ferromagnetic"}, "notes_on_the_results": {"notes": ["Its heat of solution on Co1 is 0.68 eV, counted from grey Sn (space group Fd-3m). That is for the growth of the host that favours the solute most, with a chemical potential, counted from the element at 0 K, of 0.00 eV for Co, in equilibrium with solid Fe₃Co₄ from Alexandria. It would be 0.98 eV on Fe and 1.45 eV on Co2, in the growth that favours each. None of the compounds of Sn that were calculated would form first in that growth, so the heat at saturation is the same. The higher that is, the less dissolves. The host lies 29 meV per atom above its competing phases, which set the chemical potentials. Its own atoms' are on average that much higher, and one element's may be several times that, which would shift the heats. r²SCAN puts grey tin about 0.1 eV too low beside the metal, which raises a heat that is counted from it.", "Relaxing moves the nearest atoms: 8 Co by 0.09 Å outwards on average; 6 Fe by 0.03 Å outwards on average. By the cell's stress and the host's bulk modulus, each atom of Sn would swell the crystal by 8.9 Å³, or 80% of a mean atom's volume. For the fixed cell's strain, 0.05 eV has been taken off its energy there. For so large a misfit, larger cells changed the heats by up to 0.2 eV in our tests. The Sn has next to no moment. It changes the crystal's net moment by −3.00 μB."]}, "run_times": {"this_property": ["Choice of a supercell: 4 s on 16 vCPUs (Intel Xeon).", "r²SCAN single point, 3 runs (4 atoms, 3,456 k-points, spin-polarised): 10 s each on 4 vCPUs (AMD EPYC), summing to 30 s.", "r²SCAN single point, 3 runs (64 atoms, 6×6×6 k-mesh, spin-polarised): 1.9 to 3.8 min each on 16 vCPUs (AMD EPYC), summing to 8.3 min.", "r²SCAN relaxation in a fixed cell, 6 runs (64 atoms, 3×3×3 k-mesh, spin-polarised): from 36 s (4 steps) to 98 s (5 steps) on 16 vCPUs (AMD EPYC), summing to 6.7 min.", "Together these used 4.1 vCPU-hours.", "Its runs, timed or not, include those on the perfect crystal, but not any shared ones behind its elements' energies and its competing phases."]}}